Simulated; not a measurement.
{"material": "amorphous B₇₀Si₂₂Na₈ oxide", "nominal_atomic_percent": {"B": 27.67, "Na": 3.16, "O": 60.47, "Si": 8.7}, "how_its_cells_were_made": "The learned potential PET-MAD-S 1.6 cooled 6 melts of about 98 atoms (starting temperature 3500 to 4300 K) at 95 to 120 K/ps, with its pressure corrected to DFT's, to 45% of their starting temperature, and then to 300 K in a few ps. VASP, in r²SCAN+rVV10 without spin, then relaxed each glass's atoms and volume at 0 K. Springs kept the hot anions from pairing. So fast a quench leaves more disorder than a real glass has, and the composition may really crystallise or unmix.", "cell": "Number 4 of 6. One cell's values scatter about the glass's.", "atoms_in_the_cell": {"B": 27, "Na": 3, "O": 58, "Si": 8}, "structure": {"method": "A learned potential's quench, last relaxed in r²SCAN+rVV10 by our DFT code.", "cubic_cell_side_angstrom": 10.685, "positions_angstrom": {"B": [[1.56, 4.02, 10.33], [1.78, 7.9, 0.47], [2.69, 9.46, 4.05], [10.25, 5.86, 3.66], [6.38, 7.08, 8.36], [4.24, 7.63, 4.12], [6.84, 9.58, 8.73], [1.51, 10.18, 6.09], [6.39, 2.63, 6.81], [9.5, 1.08, 0.95], [5.14, 7.66, 6.33], [10.17, 8.29, 10.61], [0.96, 4.71, 7.61], [5.33, 0.81, 8.04], [4.08, 0.43, 2.71], [5.53, 4.08, 5.24], [9.14, 10.23, 9.66], [1.65, 2.61, 8.47], [10.05, 4.24, 9.37], [5.15, 4.43, 0.43], [7.65, 4.56, 6.15], [8.17, 2.24, 2.69], [1.06, 1.61, 1.63], [10.65, 1.54, 5.53], [9.09, 6.51, 5.65], [3.11, 5.83, 0.23], [6.6, 7.52, 3.08]], "Na": [[3.92, 4.8, 7.78], [7.57, 1.98, 9.84], [1.67, 7.04, 5.65]], "O": [[9.27, 8.25, 0.97], [0.2, 3.71, 10.33], [6.18, 1.86, 8.05], [3.21, 10.67, 3.71], [5.26, 7.01, 7.53], [1.86, 5.52, 7.14], [4.0, 1.0, 7.79], [6.41, 4.19, 10.59], [4.12, 7.3, 5.48], [1.19, 2.83, 2.22], [2.03, 5.02, 0.42], [5.3, 7.27, 3.39], [1.57, 1.26, 8.61], [2.94, 7.17, 0.4], [9.34, 1.72, 5.83], [9.28, 3.13, 3.04], [5.18, 3.42, 6.4], [10.54, 5.07, 8.41], [1.04, 3.27, 7.48], [8.37, 1.7, 1.3], [8.71, 3.93, 9.43], [8.84, 5.24, 6.04], [9.61, 0.64, 10.32], [6.67, 1.7, 5.73], [2.36, 3.37, 9.43], [5.68, 10.18, 8.35], [3.1, 10.12, 9.73], [9.92, 9.11, 9.55], [0.6, 7.48, 10.62], [6.9, 5.87, 8.68], [8.48, 5.98, 0.11], [7.09, 6.95, 1.95], [8.37, 7.57, 6.15], [4.79, 1.53, 2.92], [10.58, 0.9, 1.77], [5.99, 8.64, 5.95], [0.63, 2.32, 4.65], [8.09, 1.09, 3.57], [8.1, 10.15, 5.62], [0.43, 4.82, 3.79], [1.7, 9.36, 4.98], [2.23, 9.82, 7.2], [0.63, 0.49, 6.12], [7.51, 3.55, 7.01], [6.95, 8.22, 8.83], [9.59, 6.11, 2.5], [4.7, 3.74, 1.49], [4.14, 10.42, 1.51], [10.09, 6.75, 4.72], [7.44, 8.31, 3.81], [3.2, 8.28, 3.53], [2.1, 1.11, 0.9], [6.96, 3.04, 2.69], [7.9, 10.37, 9.11], [4.86, 3.91, 4.07], [6.64, 4.92, 5.26], [4.36, 5.39, 10.51], [1.81, 9.14, 1.06]], "Si": [[8.63, 6.84, 1.45], [2.79, 10.36, 0.62], [0.13, 3.25, 3.41], [5.39, 3.03, 2.8], [7.6, 5.03, 9.87], [7.51, 8.71, 5.37], [2.72, 0.18, 8.35], [8.02, 1.04, 5.16]]}}, "density": {"method": "The volume that VASP's r²SCAN+rVV10 gave after the learned potential's quench.", "known_error": "It was 4% from the measured density (root mean square) in 45 oxide glasses and dense films.", "g_per_cm3": 2.06}, "thermal_conductivity": {"method": "Calculated by the harmonic theory of Allen and Feldman, in r²SCAN+rVV10 without spin, by our plane-wave PAW DFT code. That relaxed the cell's atoms again at its volume, to 0.003 eV/Å, and found its force constants by perturbation theory, at 500 eV and Γ. They were interpolated to 4×4×4 wavevectors, with the long-ranged forces of the Born charges. A mode's diffusivity sums its couplings to the others by the heat flux, and we gave that sum's delta function a Gaussian's standard deviation of 2 meV, which is four spacings of the lower half of the modes. The modes have Bose–Einstein statistics, and the structure is frozen at every temperature. Anharmonicity, the long free paths of sound waves, any electrons' heat and a film's interfaces are left out.", "known_error": "It usually reads low, and it failed its check on films. For about 55 bulk oxide glasses at room temperature, it gave a median 0.8 of the measured value, and 0.65 to 1.1 for eight in ten. About a quarter of those were measured as diffusivities, which we multiplied by our own heat capacities. For 19 oxide and nitride films the median was 0.8 too, but that range was 0.5 to 1.6, and it predicted the changes between one laboratory's films no better than assuming none. In–Zn and In–Ga–Zn oxides read 0.45 to 0.75, and no oxide of Hf or Zr could be checked. Other temperatures are nearly unchecked, and the cold values can be much lower still, as Si₃N₄'s was at 100 K.", "cautions": ["Some of these results are doubtful; see the notes after them."], "at_300_k_w_per_m_k": 0.633, "along_x_y_and_z_at_300_k_w_per_m_k": [0.636, 0.66, 0.601], "by_temperature_w_per_m_k": {"100 K": 0.323, "150 K": 0.427, "200 K": 0.509, "250 K": 0.576, "300 K": 0.633, "400 K": 0.722, "500 K": 0.788, "600 K": 0.837}, "notes_on_the_results": {"cautions": ["In this cell, some interpolated modes away from Γ are imaginary, and are left out."]}}, "dielectric_response": {"method": "Perturbation theory in r²SCAN+rVV10 by our DFT code, on a shifted 2×2×2 mesh, with the ions' part from the harmonic modes at Γ. One soft mode can dominate that part in a cell.", "known_error": "These weren't themselves checked against measurements. In 356 oxide cells both constants were a median 2% above those of a method in VASP, whose static constant erred by about 25% against measured oxides. That one was 1.6 to 1.8 times too high for five of nine films with much La or Zr, and only 0.4 to 0.6 of the four highest measured constants, those of Nb₂O₅, SrTa₂O₆, LaLuO₃ and a bismuth borate.", "electronic_dielectric_constant": 2.19, "static_dielectric_constant": 4.19, "mean_born_charges_e": {"B": 2.2, "Na": 1.11, "O": -1.53, "Si": 3.25}}, "run_times": ["r²SCAN+rVV10 relaxation, perturbation theory with a field and Allen–Feldman sums in our DFT code (96 atoms): 363 s on 16 vCPUs (AMD EPYC)."]}